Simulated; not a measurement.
{"formula": "MgZr2Au3", "space_group": "P4/mmm", "property": "Bader charges", "method": {"name": "r²SCAN, with Bader's analysis of the density", "program": "our DFT code", "known_error": "In our tests on over 100 crystals, our DFT code's and VASP's mean charges of an element differed by 0.01 e in the median, and by about 0.3 e at most, in perchlorates, where our DFT code's match a calculation with all the electrons."}, "notes": ["Sites are numbered by element in the order of the structure's list, and are given only where an element's atoms differ by 0.05 e or more.", "A Bader charge is not an oxidation state: in a salt it's usually smaller, and in an alloy it also counts how the atoms share the space.", "Our own script averages the atoms' charges, and gives any maximum of the density on a bond between two like atoms of a non-metal or metalloid to those atoms.", "Electrons between the atoms, as in an electride, count as an atom's unless the density has a maximum there.", "The values leave out spin–orbit coupling."], "caution": "The crystal's structure or ground state is in some doubt; see the notes after the results.", "values": {"mean_charges_e": {"Mg": 1.6, "Zr": 1.52, "Au": -1.54}, "charges_of_unlike_sites_e": {"Au1": -1.5, "Au2": -1.57}, "mean_basin_volumes_Å3": {"Mg": 5.7, "Zr": 14.8, "Au": 26.2}}, "structure": {"cell": {"a": 3.175, "c": 11.313}, "sites": [["Mg", "1a", 0, 0, 0], ["Zr", "2g", 0, 0, 0.3251], ["Au", "1d", 0.5, 0.5, 0.5], ["Au", "2h", 0.5, 0.5, 0.1539]], "relaxed_in": "r²SCAN", "starting_structure": "a calculated one from the Alexandria database"}, "ground_state": {"method": "r²SCAN", "program": "our DFT code", "energy_above_hull_meV_per_atom": 59, "magnetic_order": "antiferromagnetic"}, "notes_on_the_results": {"notes": ["The remaining notes are on the crystal's structure and ground state.", "DFT often gives a metal weak moments that the real one lacks, so this one's may not be real."]}, "run_times": {"this_property": ["Our DFT code, r²SCAN single point with Bader charges (12 atoms, 484 k-points, spin-polarised): 28 s on 16 vCPUs (AMD EPYC)."]}}